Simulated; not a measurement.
{"formula": "Li5MoO5", "space_group": "C2/m", "property": "relaxed structure and formation energy", "method": {"name": "r²SCAN+U (U = 2.7 eV on Mo)", "program": "dft", "known_error": "On oxides and halides with a U in our tests, it missed measured formation enthalpies by 0.03 eV per atom and volumes by 1% on average. Its competing phases and elements may have used any of our builds. Put on one zero, their energies agreed within 0.13 meV per atom in nine of ten, but about one magnetic run in fifty ended in another state."}, "notes": ["A learned potential took the relaxation's first steps, and DFT finished it. No distortion of lower symmetry was looked for, except any that an order of spins or orbitals brings, so the crystal may be unstable against one.", "The hull is built from a list of measured and predicted phases of these elements, in the same method. Most of those were relaxed by a learned potential and then loosely by DFT, which in a few left the potential's cell as it was.", "The energies of the metals with a U, and of O₂, F₂ and Cl₂, each have a shift that is fitted to measured formation enthalpies.", "A label such as Li1 counts that element's sites, in the structure's order.", "The formation energy is relative to bcc Li, Mo's fitted energy and O₂'s fitted energy.", "Our list of phases has no other structure of this formula, so none was compared.", "Its gap is called direct or indirect in the zone of the magnetic cell, which is twice as large as the crystal's primitive cell and folds its bands.", "The gap in r²SCAN+U may be too narrow, but a U on Mo or W can also open a gap in a crystal that is really a metal.", "r²SCAN+U can choose the wrong magnetic order, or give one to a crystal that really has none.", "A U can give moments to a compound with one d electron that really has none, as it does the metal SrVO₃, and VO₂, whose ions really pair."], "caution": "Some of these results are doubtful; see the notes after them.", "values": {"formation_energy_eV_per_atom": -2.166, "energy_above_hull_meV_per_atom": 7, "band_gap_eV": 1.24, "gap_is_direct": false, "least_direct_gap_eV": 1.33, "density_g_per_cm3": 3.35, "volume_Å3_per_atom": 9.48, "magnetic_order": "antiferromagnetic", "kind_of_order_is_decided_in_this_method": true, "net_moment_μB_per_formula_unit": 0.0, "dimensions_of_bonding": 3, "is_polar": false, "nearest_neighbours_Å": {"Li–O": 1.89, "Mo–O": 1.9}, "neighbours": {"Li1": "4 O (2 at 1.89 and 2 at 2.16 Å, the nearest two 180° apart) [LiO₄ square, uneven bonds, angles 85 to 95°]", "Li2 and Li3": "5 O at 1.91 to 2.25 Å [LiO₅ square pyramid]", "Mo": "6 O (2 at 1.90, 2 at 2.00 and 2 at 2.02 Å) [MoO₆ octahedron]", "O1": "2 Mo at 2.00 Å and 4 Li (2 at 2.19 and 2 at 2.25 Å)", "O2": "5 Li at 1.89 to 2.04 Å and 1 Mo at 2.02 Å", "O3": "1 Mo at 1.90 Å and 5 Li at 1.98 to 2.16 Å"}, "shortest_distances_of_other_pairs_Å": {"Li–Li": 2.57, "Li–Mo": 2.86}, "lowest_mixture_of_other_formulas": [{"formula": "Li4MoO5", "space_group": "C2/c", "share_of_atoms": 0.505, "formation_energy_eV_per_atom": -2.256, "structure_is_from": "OQMD"}, {"formula": "Li8MoO6", "space_group": "R-3", "share_of_atoms": 0.455, "formation_energy_eV_per_atom": -2.091, "structure_is_by_analogy": true}, {"formula": "LiMoO2", "space_group": "R-3m", "share_of_atoms": 0.04, "formation_energy_eV_per_atom": -2.058, "structure_is_from": "the Materials Project"}], "energy_above_that_mixture_meV_per_atom": 7}, "structure": {"cell": {"a": 9.67, "b": 4.002, "c": 5.769, "beta": 110.9}, "sites": [["Li", "2a", 0, 0, 0], ["Li", "4i", 0.2892, 0, 0.1659], ["Li", "4i", 0.3148, 0, 0.6341], ["Mo", "2c", 0, 0, 0.5], ["O", "2d", 0, 0.5, 0.5], ["O", "4i", 0.1455, 0, 0.3217], ["O", "4i", 0.1575, 0, 0.8127]], "relaxed_in": "r²SCAN+U (U = 2.7 eV on Mo)", "before_relaxation": {"source": "a calculated one from the Alexandria database", "space_group": "C2/m", "cell": {"a": 9.814, "b": 4.087, "c": 5.858, "beta": 110.7}, "sites": [["Li", "2a", 0, 0, 0], ["Li", "4i", 0.2903, 0, 0.1666], ["Li", "4i", 0.3152, 0, 0.6338], ["Mo", "2c", 0, 0, 0.5], ["O", "2d", 0, 0.5, 0.5], ["O", "4i", 0.1449, 0, 0.322], ["O", "4i", 0.158, 0, 0.8133]]}}, "notes_on_the_results": {"notes": ["Through its 4 O, Li1 shares edges with 2 Li and 2 Mo, and corners with 12 Li (Li–O–Li 99 to 179°). Through its 5 O, Li2 shares edges with 6 Li and 2 Mo, and corners with 7 Li (Li–O–Li 100 to 180°) and 2 Mo. Through its 5 O, Li3 shares edges with 5 Li and 3 Mo, and corners with 9 Li (Li–O–Li 99 to 180°). Through its 6 O, Mo shares edges with 12 Li, and corners with 4 Li and 2 Mo (Mo–O–Mo 180°).", "The Li₄MoO₅ in the mixture lies 11 meV per atom below a measured form, which is in space group P-1 (COD 1535531).", "The relaxed crystal is itself among the listed phases, one from Alexandria.", "Against the structure on which the magnetic orders were first compared, the lowest one's relaxation strains the crystal by up to 2.1% and shifts atoms by up to 0.06 Å.", "Occupations of the d shells' natural orbitals, out of 1 for each spin, with U = 2.7 eV on Mo: Mo, majority 0.97, 0.41, 0.37, 0.34, 0.33 and minority 0.39, 0.36, 0.30, 0.29, 0.26.", "The electrons with a U may settle in several states, and this is the lowest that a search found in this cell."]}, "run_times": {"relaxation_and_ground_state": ["The learned potential PET-MAD, first guess at the structure, which DFT may not use (11 atoms): 15 s on 4 vCPUs (AMD EPYC).", "r²SCAN+U single point, 6 runs (11 atoms): from 10 s (288 k-points, light settings) to 17 s (100 k-points, spin-polarised) on 4 vCPUs (Intel Xeon), summing to 76 s.", "r²SCAN+U single point, 11 runs (spin-polarised): from 5 s (11 atoms, 288 k-points, light settings) to 35 s (11 atoms, 972 k-points) on 16 vCPUs, summing to 2.4 min.", "r²SCAN+U search for the lowest filling of the orbitals, 2 runs (spin-polarised, light settings): 15 s (22 atoms, 12 k-points) and 48 s (11 atoms, 30 k-points) on 4 vCPUs (Intel Xeon).", "r²SCAN+U relaxation, 3 runs (spin-polarised): from 10 s (11 atoms, 392 k-points, 6 steps) to 30 s (11 atoms, 972 k-points, 5 steps) on 16 vCPUs, summing to 62 s.", "r²SCAN+U single point with band energies, 3 runs (22 atoms, 210 k-points, spin-polarised): from 16 s (bands at 60 k-points) to 55 s (bands at 191 k-points) on 16 vCPUs, summing to 93 s.", "Together these used 89 vCPU-minutes."]}}